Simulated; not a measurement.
{"formula": "LaPd2In2", "space_group": "P2_1/m", "property": "optical response and colour of a metal", "method": {"name": "r²SCAN", "program": "dft", "known_error": "In our tests on 21 metals, its reflectance near 633 nm missed the measured one by 4 percentage points in the median, but by 19 to 28 in copper, TiN and AuAl₂, and in an earlier test by 38 in VN."}, "notes": ["The spectrum is that of independent particles, without local fields or spin–orbit coupling. The free electrons' damping isn't calculated, but taken as 0.1 eV. The transitions between bands are smeared by 0.1 eV, and their lifetimes, which would smooth peaks and dips, are left out.", "A reflectance is a flat surface's at normal incidence, and the colour is that of its mirror reflection in daylight. They and ε are means over polarisations. The film is free-standing and has that mean ε, and the sunlight is AM1.5G. The sphere is far smaller than the wavelength, and a value for a range is a mean over photon energy. The dip is the lowest clear local minimum from 390 to 750 nm, and its place is only rough.", "r²SCAN misplaces the f levels of La, so the transitions from or to them are unreliable.", "The lowest plasmon is taken as the first energy at which ε₁ rises through zero with an ε₂ under 2, or under 5 if that zero is sharp. The strongest peak of energy loss can lie far higher. Over 8 eV ε₁ often grazes zero, so the plasmon can be many eV wide, and another zero could have counted. Its energy hasn't been tested against measurement."], "caution": "The crystal's structure or ground state is in some doubt; see the notes after the results.", "values": {"unscreened_plasma_energy_of_free_electrons_eV": 3.83, "least_unscreened_plasma_energy_over_polarisations_eV": 2.94, "polarisation_of_plasmon_and_onset": "in the direction in which the crystal conducts best", "lowest_plasmon_eV": 10.92, "interband_onset_eV": null, "reflectance_percent": {"450 nm": 38, "550 nm": 56, "633 nm": 60, "650 nm": 60}, "permittivity_at_633_nm": {"ε1": -7.0, "ε2": 14}, "dip_in_reflectance": {"wavelength_nm": 440, "reflectance_percent": 38}, "interband_ε2": {"0.5 eV": 73, "0.75 eV": 55, "1 eV": 38, "1.25 eV": 28, "1.5 eV": 20, "2 eV": 13, "3 eV": 8.4, "5 eV": 6.8}, "plasmonic_quality_−ε1/ε2_at_633_nm": 0.51, "colour_CIELAB": {"L*": 79, "a*": -2, "b*": 17, "C*": 17}, "sunlight_absorbed_by_an_opaque_piece_percent": 39, "daylight_through_a_10_nm_film_percent": 38, "width_of_hyperbolic_range_eV": 0.0, "absorption_of_a_small_sphere_in_water_um2_per_um3": {"400 to 700 nm": 26, "700 to 1350 nm": 5.5}, "mean_interband_ε2_from_800_to_2500_nm": 40}, "structure": {"cell": {"a": 4.896, "b": 4.705, "c": 10.039, "beta": 96.64}, "sites": [["La", "2e", 0.2602, 0.25, 0.2614], ["Pd", "2e", 0.1837, 0.25, 0.8726], ["Pd", "2e", 0.6676, 0.25, 0.5011], ["In", "2e", 0.1923, 0.25, 0.612], ["In", "2e", 0.7163, 0.25, 0.9957]], "relaxed_in": "r²SCAN", "starting_structure": "a calculated one from the Alexandria database"}, "ground_state": {"method": "r²SCAN", "program": "dft", "energy_above_hull_meV_per_atom": 28, "magnetic_order": "none"}, "notes_on_the_results": {"notes": ["The free electrons' plasma energy is 3.83 eV (4.5 along b, 3.9 nearly perpendicular to the bc plane and 2.9 at 3° from c). The plasmon is given for light polarised in the direction in which the crystal conducts best. That polarisation's ε₁ first rises through zero at 2.85 eV, but with an ε₂ of 7.0 that is too damped to count as a plasmon. The lowest zero that is sharp, or has little loss, is the plasmon at 10.92 eV.", "Up to 8 eV, the mean ε₂ of the transitions between bands has a local peak of 9.8 at 3.7 eV. For light polarised in the direction in which the crystal conducts best, the ε₂ of the transitions between bands is already over 1 at 0.3 eV, the lowest energy that is looked at, so no onset is given. A clear window, in which it stays under 1 just above the plasmon, is looked for only where the plasmon lies under 5 eV.", "At 633 nm, by axis, ε is −10 + 14i at 46° from c, −7.9 + 14i along b and −3.1 + 13i at 39° from a. Depending on the polarisation, the reflectance runs from 52 to 65%, a contrast of 13 points.", "Between 0.5 and 5 eV, a small sphere of it in water absorbs with its most prominent peak at 2.60 eV, where its cross-section for each volume is 36 μm² per μm³ and ε is −2.1 + 6.5i for the polarisation that absorbs most. By 5 eV that cross-section has risen further, to 75. The sphere's plasmon needs ε₁ near −3.5 and a small ε₂.", "From 2.60 eV to 4.04 eV, ε₁ is negative for one polarisation and positive for another. But to count as hyperbolic it has to be larger in size than ε₂ in both, and no such range is 0.05 eV wide. Within that stretch it comes nearest at 3.04 eV, where ε is −1.1 + 9.6i at 21° from c and 2.4 + 8.3i at 15° from a.", "The remaining notes are on the crystal's structure and ground state.", "The crystal's relaxation moved far from the starting structure.", "Learned potentials relaxed some other structures of this formula and put them higher, and DFT didn't calculate them, so one may still be lower."]}, "run_times": {"this_property": ["r²SCAN single point with independent-particle optics (10 atoms, 270 k-points, 135-point k-mesh for the optics, 185 bands, k·p interpolation between the k-points): 61 s on 16 vCPUs (AMD EPYC)."]}}